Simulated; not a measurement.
{"property": "how strain changes a point defect's energies", "host": "rock-salt ZrN", "formula": "ZrN", "defect": "Sn on a site of Zr", "symbol": "Sn_Zr", "method": "Plane-wave PAW DFT, in a supercell of 128 sites with 6×6×6 k-points, Methfessel–Paxton smearing of 0.2 eV and the defect's own symmetry, at 0 K and without vibrations, dispersion or spin–orbit coupling. It started on that site and was rattled and relaxed, and no other site was searched. PBEsol relaxed the atoms to 0.005 eV/Å without strain, and to 0.01 at each strain of the series. r²SCAN and RPBE each moved the atoms again, without strain. Each method has its own lattice and elastic constants, and its cutoff's middle is 510 eV in PBEsol, 570 eV in r²SCAN and 510 eV in RPBE. Each relaxed cell was searched for lower electronic states of that symmetry. A strained one starts from the unstrained structure and magnetic order, so another form may come lower under strain. Dipoles come from the stress less the perfect supercell's, averaged over the defect's own symmetry.", "known_error": "On about 4×4×4 k-points the main method (PBEsol, or RPBE in Fe, Co and Ni) missed 63 measured volumes of solutes and vacancies in elemental metals by just over 25% of their mean size on average, with every clear sign right, which narrowly fails a mark that was set beforehand. It was worst in iron and for both vacancies that were checked, whose contractions came out about twice the measured ones. No compound was checked. The series' departures from straight lines depend on the k-mesh, and are unsure.", "definitions": "Strain and stress are positive in tension. The conventional cell's a lies along x and its b in the plane of x and y, and tensors are listed as xx, yy, zz, yz, xz and xy. The elastic dipole is minus the formation energy's slope in the strain, with the atoms' chemical potentials fixed. The relaxation volume is that energy's slope in the pressure, where 1 Å³ is 6.24 meV/GPa. It's the crystal's change of volume at a fixed number of sites. An atom's listed neighbours are only its nearest, and may leave out bonds that are over about a tenth longer. Under biaxial strain the crystal is a film on the named plane with a free face, and under uniaxial stress a bar along the named direction with free sides, both by linear elasticity.", "notes": [], "host_crystal": {"space_group": "Fm-3m", "a_b_c_Å": {"PBEsol": [4.552, 4.552, 4.552], "r²SCAN": [4.586, 4.586, 4.586], "RPBE": [4.619, 4.619, 4.619]}, "volume_per_atom_Å3": {"PBEsol": 11.79, "r²SCAN": 12.06, "RPBE": 12.32}, "bulk_modulus_GPa": {"PBEsol": 269, "r²SCAN": 262, "RPBE": 237}, "elastic_constants_in_PBEsol_GPa": {"C11": 582, "C12": 112, "C44": 124}}, "structure_in_PBEsol": {"point_group_within_0.04_Å": "m-3m", "in_words": "One Sn has 6 N at 2.26 Å, and lies on a site of Zr, which in the perfect crystal has 6 neighbours at a mean 2.28 Å.", "nearest_atoms_Å": ["Sn 0.00 0.00 0.00", "N 2.26 0.00 0.00", "N 0.00 0.00 -2.26", "N 0.00 0.00 2.26", "N 0.00 -2.26 0.00", "N 0.00 2.26 0.00", "N -2.26 0.00 0.00"]}, "Bader_charges_and_volumes_in_PBEsol": "Sn +1.69 e and 12.1 Å³; the perfect host's N -1.87 e and 12.0 Å³; the perfect host's Zr +1.87 e and 11.6 Å³", "elastic_dipole_eV": {"PBEsol": [5.2, 5.2, 5.2, 0.0, 0.0, 0.0], "r²SCAN": [4.3, 4.3, 4.3, 0.0, 0.0, 0.0], "RPBE": [8.0, 8.0, 8.0, 0.0, 0.0, 0.0]}, "relaxation_volume_Å3": {"PBEsol": 3.1, "r²SCAN": 2.6, "RPBE": 5.4}, "slopes_of_the_formation_energy": {"meV_per_%_of_biaxial_strain": {"(0 0 1)": {"PBEsol": -83, "r²SCAN": -67, "RPBE": -126}}, "meV_per_%_of_strain_under_uniaxial_stress": {"[1 0 0]": {"PBEsol": -35, "r²SCAN": -28, "RPBE": -52}}}, "agreement_of_the_methods": "Each of the defect's volumes and slopes has 3 methods. Of the 3 that aren't close to zero, they agree on every sign, and their range is a median 47% of the largest size.", "series_in_PBEsol": {"hydrostatic_pressure": {"volume_change_%": [-1.5, 0.0, 1.5], "pressure_GPa": [4.17, 0.0, -3.89], "defect": {"change_in_formation_energy_meV": [72, 0, -83], "mean_distance_from_Sn_to_its_6_nearest_N_Å": [2.236, 2.257, 2.283]}}, "biaxial_strain_on_(0 0 1)": {"strain_%": [-2.0, -1.0, 0.0, 1.0, 2.0], "stress_GPa": [-14.84, -6.95, 0.0, 6.1, 11.43], "volume_change_per_unit_strain": 1.61, "defect": {"change_in_formation_energy_meV": [122, 72, 0, -95, -212], "mean_distance_from_Sn_to_its_6_nearest_N_Å": [2.214, 2.234, 2.257, 2.284, 2.321]}}, "uniaxial_stress_along_[1 0 0]": {"strain_%": [-1.0, 0.0, 1.0], "stress_GPa": [-5.77, 0.0, 5.15], "volume_change_per_unit_strain": 0.68, "defect": {"change_in_formation_energy_meV": [30, 0, -39], "mean_distance_from_Sn_to_its_6_nearest_N_Å": [2.246, 2.257, 2.267]}}}, "run_times": ["PBEsol relaxation, in the DFT code (128 atoms): 61 s on 32 vCPUs (Intel Xeon).", "PBEsol relaxation and search for lower states of the perfect supercell, in the DFT code (128 atoms): 114 s on 32 vCPUs (Intel Xeon).", "PBEsol relaxation and search for lower states, in the DFT code (128 atoms): 342 s on 32 vCPUs (Intel Xeon).", "PBEsol relaxations and searches for lower states under strain of the perfect supercell, in the DFT code, 3 runs (128 atoms): 236 to 870 s each on 32 vCPUs (AMD EPYC, Intel Xeon).", "PBEsol relaxations and searches for lower states under strain, in the DFT code, 3 runs (128 atoms): 295 to 1,856 s each on 32 vCPUs (AMD EPYC).", "r²SCAN relaxation and search for lower states of the perfect supercell, in the DFT code (128 atoms): 167 s on 32 vCPUs (Intel Xeon).", "r²SCAN relaxation and search for lower states, in the DFT code (128 atoms): 527 s on 32 vCPUs (Intel Xeon).", "RPBE relaxation and search for lower states of the perfect supercell, in the DFT code (128 atoms): 165 s on 32 vCPUs (Intel Xeon).", "RPBE relaxation and search for lower states, in the DFT code (128 atoms): 167 s on 32 vCPUs (AMD EPYC)."]}